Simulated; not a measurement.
{"formula": "EuYAuTe3", "space_group": "Cmcm", "property": "Mössbauer parameters", "of": {"nucleus": "151Eu"}, "method": {"name": "r²SCAN+rVV10", "program": "dft", "known_error": "In our tests its isomer shifts missed 26 measured ones by 1.3 mm/s on average, of a range of 14."}, "notes": ["The parameters are for atoms at rest. Velocities are for the γ ray of 21.54 keV. The coupling is eQVzz, for the ground level's tabulated quadrupole moment Q of +903 mb (Stone, IAEA, INDC(NDS)-0833, 2021).", "The isomer shift is against EuF₃, from the density at the nucleus by a straight line that is fitted to the measured shifts of 26 sites. It spreads the shifts of Eu(II) about half as widely again as they are measured. For Eu(III) it has held only in oxides and a fluoride. Beside Cl and Br, r²SCAN left that ion partly divalent, and its shift 4 mm/s too low. We haven't compared this nucleus's calculated couplings with measured ones.", "Spin–orbit coupling is left out, which can move the gradients at and beside Eu, Au and Te. In our tests it moved some heavy elements' by next to nothing, and Bi's in Bi₂Se₃ by over half.", "The gradients are those of the magnetic state, whose order, uneven filling of the orbitals or slight distortion can give a site a gradient or an asymmetry that the structure's symmetry forbids.", "The remaining notes are on the crystal's structure and ground state.", "r²SCAN can make the volume of a compound of divalent Eu 5% too small.", "r²SCAN puts europium's filled 4f states too high, so the real gap may be much wider than r²SCAN's.", "The ground state's two gaps alone don't show whether spin–orbit coupling has inverted the bands.", "With spin–orbit coupling a gap in r²SCAN+rVV10 is usually too narrow, unless the bands are inverted, so it needn't be nearer the real one than the gap without.", "r²SCAN+rVV10 can choose the wrong magnetic order, or give one to a crystal that really has none."], "caution": "The crystal's structure or ground state is in some doubt; see the notes after the results.", "values": {"sites": {"Eu": {"isomer_shift_mm_per_s": -13.2, "quadrupole_coupling_mm_per_s": -5.92, "Vzz_1e21_V_per_m2": -4.71, "asymmetry": 0.13, "Vzz_axis": "along a"}}}, "structure": {"cell": {"a": 4.321, "b": 14.478, "c": 11.292}, "sites": [["Eu", "4c", 0, 0.2342, 0.25], ["Y", "4a", 0, 0, 0], ["Au", "4c", 0, 0.5323, 0.25], ["Te", "4c", 0, 0.9085, 0.25], ["Te", "8f", 0, 0.3536, 0.5559]], "relaxed_in": "r²SCAN+rVV10", "starting_structure": "a calculated one from the Alexandria database"}, "ground_state": {"method": "r²SCAN+rVV10", "program": "dft", "energy_above_hull_meV_per_atom": 14, "magnetic_order": "ferromagnetic", "kind_of_order_is_decided_in_this_method": false}, "notes_on_the_results": {"notes": ["No hyperfine field is given, since in our tests at Eu and Gd its contact part was 3 to 8 times the whole measured field.", "The remaining notes are on the crystal's structure and ground state.", "The magnetic order is undecided, since the lowest states are too close to rank with confidence.", "The gap depends on the order: in r²SCAN+rVV10 and on the same k-points, another state, with opposed spins and no net moment, has a gap that is 0.13 eV wider."]}, "run_times": {"this_property": ["r²SCAN+rVV10 single point with electric field gradients (12 atoms, 120 k-points, spin-polarised): 62 s on 16 vCPUs (Intel Xeon)."]}}